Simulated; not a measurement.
{"material": "amorphous SiO₂/largely crystalline HfO₂ with an oxide layer of 50% Mg and 50% U", "family": "dipole layers between amorphous silica and largely crystalline hafnia", "design": {"dopant": "U", "codopant": "Mg", "share": 50}, "added_cations_1e14_per_cm2": {"Mg": 3.63, "U": 3.63}, "method": "Learned potentials made this structure. NEP89 quenched the two films, and PET-MAD relaxed them, and then, with every mass set to 25 u, melted the middle of the stack at 5000 K, held it at 3200 K for 4.5 ps, cooled it to 1400 K in 9 ps and then to 100 K, and relaxed it. r²SCAN at 500 eV (PAW, Γ point, dipole correction) then relaxed it for up to 12 steps, towards 0.12 eV/Å. Atoms tagged 0 stayed where the potentials put them, and those tagged 2 moved as one body. The undoped stacks' and crystalline oxides' values were calculated beforehand in the DFT code, with the same PAW files. A threshold shift is the vacuum step of a blank, which is the same stack with a layer of HfO₂, less this stack's.", "check_against_measurements": "This method missed its check: for six elements, differences between mean shifts were 0.32 V off, where 0.25 was allowed and predicting no change gives 0.44. That supports a large change's direction, and not its size. The other quantities are unchecked. No measured shift was compared for U.", "limits": "There is no silicon channel, gate metal or fixed charge, and the layer was put at the interface by hand. The potentials have no explicit long-range electrostatics. PET-MAD's energies favour large dipoles more than r²SCAN's do, so it probably exaggerates differences between layers. The slab's free faces can set its gap. The melt's height is fixed by an assumed volume for each oxide, which the added thickness mostly repeats.", "note": "This is one small glass. Its step scatters from glass to glass by 0.6 to 1.2 V, depending on the layer, so only the mean of many is a prediction. A state's shares are as the DFT code divides it among the atoms, and another division would give other shares.", "zero_of_the_shifts": "The blank only adds HfO₂ to HfO₂, which should shift nothing, yet its vacuum step lies 0.26 ± 0.05 V from that of the stack with no layer, for an unknown cause. So the zero of these shifts is unsure by about that much, and those from the blank were mostly more negative than the measured ones.", "threshold_shift_of_all_cells_V": {"mean": -0.366, "standard_error": 0.068, "cells": 126, "mean_from_the_stack_with_no_layer": -0.092}, "r2SCAN": {"vacuum_step_hafnia_less_silica_eV": -1.366, "slab_gap_eV": 0.857, "highest_filled_state_shares": {"Si": 0.04, "O": 0.94, "Hf": 0.0, "Mg": 0.02, "U": 0.0}, "lowest_empty_state_shares": {"Si": 0.0, "O": 0.12, "Hf": 0.0, "Mg": 0.0, "U": 0.88}, "threshold_shift_V": 0.514, "largest_force_left_eV_per_angstrom": 0.06, "dopants": {"Mg": {"effective_coordination_number": 3.82, "oxygen_bond_angstrom": 1.997, "share_of_its_oxygens_on_Si": 0.53, "share_of_its_oxygens_on_Hf": 0.4}, "U": {"effective_coordination_number": 4.83, "oxygen_bond_angstrom": 2.053, "share_of_its_oxygens_on_Si": 0.28, "share_of_its_oxygens_on_Hf": 0.44}}, "Si_O_Si_bridges": 42, "oxygens_on_one_Si": 12, "O_O_bonds": 0}, "structure_from_the_learned_potentials": {"cell_angstrom": [10.5, 10.5, 29.0], "elements": "Si O Si O O O O O O Si O O O O Si Si O Si O Si O O O O Si O Si Si O O Si O O Si Si Si O O O Si O Si O O O Si Si Si Si O O O O O O O O O O O Si Si O O Si O O Si O O O O O O O Hf Hf O O Hf O O O Hf O O Hf O Hf O O Hf O Hf O O Hf Hf O O Hf O O Hf O O O O Hf Hf Hf O O O O O Hf O Hf O O O O O O O O Hf Hf O O O Hf Hf Hf O O O O O O Hf Hf O O O Mg O U O O Mg Mg O U O O O U O O O O O Mg U O O", "tags": "000101000011010100011110011110011111011001010010000110010001110111100011112121111121212121212111112212112121222211122122222112111221221212221222111111111111111111111111", "positions_angstrom": [[9.522, 5.212, 6.376], [1.116, 10.161, 7.587], [8.882, 2.516, 6.37], [2.589, 9.746, 12.053], [2.77, 6.05, 5.544], [8.309, 2.906, 12.435], [8.828, 3.955, 5.593], [6.67, 3.954, 8.942], [2.35, 8.626, 5.662], [1.227, 9.735, 5.997], [4.048, 8.552, 14.583], [9.352, 5.367, 12.477], [7.623, 1.512, 6.103], [4.52, 8.219, 10.112], [9.323, 7.994, 6.316], [3.379, 4.424, 9.117], [2.025, 3.406, 5.282], [4.542, 7.228, 8.827], [2.175, 1.933, 7.332], [3.069, 0.373, 11.039], [6.206, 2.36, 10.903], [0.776, 1.83, 9.499], [2.549, 1.877, 11.431], [5.944, 7.46, 8.008], [6.15, 8.318, 6.628], [4.732, 0.186, 11.138], [9.429, 6.935, 12.008], [10.36, 7.976, 9.41], [2.8, 0.248, 9.434], [8.635, 5.38, 7.744], [1.447, 2.0, 5.875], [6.874, 9.355, 10.169], [4.699, 3.197, 16.088], [0.203, 8.341, 14.257], [9.336, 3.951, 11.712], [1.424, 2.786, 10.677], [1.71, 0.561, 5.154], [4.258, 3.102, 9.372], [5.566, 8.72, 12.492], [3.375, 7.465, 6.112], [9.518, 6.581, 5.534], [7.378, 1.731, 11.813], [7.717, 8.217, 6.208], [4.245, 5.758, 9.471], [3.365, 7.484, 7.738], [2.111, 4.739, 6.258], [6.471, 8.291, 16.21], [8.258, 4.146, 8.719], [6.875, 0.624, 7.269], [3.033, 4.495, 7.553], [9.944, 7.774, 7.822], [6.735, 0.811, 13.017], [0.3, 3.25, 11.723], [5.924, 9.937, 6.721], [8.842, 2.826, 7.968], [9.622, 9.376, 9.869], [4.935, 7.755, 5.657], [0.576, 4.932, 6.756], [10.242, 9.147, 5.628], [1.387, 7.948, 9.801], [8.238, 10.145, 9.729], [5.794, 2.682, 9.382], [5.98, 1.523, 8.261], [9.634, 6.874, 10.397], [5.477, 9.233, 10.938], [8.922, 4.184, 10.17], [8.22, 7.853, 12.436], [1.67, 0.915, 8.485], [10.326, 1.927, 5.998], [8.086, 10.448, 8.114], [2.07, 4.155, 10.039], [6.646, 9.453, 15.024], [5.784, 5.106, 13.21], [1.431, 8.074, 15.316], [1.364, 4.663, 23.841], [1.314, 10.418, 18.507], [8.37, 6.108, 22.311], [9.372, 7.725, 14.946], [4.975, 8.909, 19.586], [10.118, 7.738, 19.762], [8.356, 6.341, 20.134], [1.391, 1.124, 20.129], [6.613, 2.272, 21.835], [9.996, 2.522, 19.697], [1.358, 2.22, 23.778], [2.718, 6.573, 17.992], [3.113, 3.516, 23.418], [1.416, 8.883, 19.978], [6.614, 3.522, 23.422], [1.294, 6.312, 20.109], [4.868, 9.914, 23.838], [3.196, 2.522, 19.777], [10.111, 7.515, 21.82], [3.133, 7.714, 19.712], [8.659, 0.964, 20.126], [3.403, 6.746, 12.65], [4.752, 10.466, 18.288], [8.427, 10.356, 18.476], [6.618, 10.242, 22.024], [8.37, 9.92, 23.836], [5.074, 4.879, 17.36], [3.118, 4.986, 22.026], [3.078, 1.333, 18.104], [6.543, 7.547, 19.716], [10.114, 10.242, 22.014], [1.396, 3.632, 19.729], [3.112, 2.265, 21.83], [8.384, 3.65, 19.943], [4.868, 0.857, 22.316], [10.118, 8.769, 23.404], [1.365, 0.854, 22.303], [10.106, 2.269, 21.824], [8.999, 10.228, 16.316], [6.459, 6.943, 15.291], [6.443, 6.137, 18.27], [8.366, 2.227, 23.787], [4.868, 6.105, 22.314], [4.566, 0.585, 16.095], [3.119, 8.768, 23.408], [6.628, 7.52, 21.829], [3.121, 7.514, 21.825], [3.12, 10.238, 22.017], [4.862, 4.666, 23.846], [6.875, 3.916, 17.356], [10.123, 1.21, 18.079], [1.367, 7.472, 23.773], [4.623, 1.059, 20.06], [3.146, 7.823, 16.36], [8.259, 4.921, 18.533], [8.377, 7.476, 23.786], [6.617, 4.993, 22.032], [1.514, 0.524, 16.319], [8.365, 0.861, 22.309], [1.367, 6.1, 22.307], [1.193, 5.054, 18.359], [4.86, 2.223, 23.791], [4.142, 3.991, 18.838], [4.873, 7.473, 23.784], [8.367, 4.671, 23.842], [10.116, 4.987, 22.022], [4.77, 6.495, 20.246], [6.623, 8.77, 23.414], [10.113, 3.516, 23.414], [1.368, 9.914, 23.828], [3.631, 1.32, 13.942], [10.226, 9.119, 18.198], [6.564, 2.184, 16.517], [0.763, 2.459, 14.901], [2.947, 2.118, 15.964], [5.066, 8.541, 16.983], [8.311, 0.89, 10.772], [9.451, 7.938, 16.805], [2.073, 7.94, 11.583], [2.92, 9.194, 17.971], [4.978, 6.649, 13.728], [10.015, 6.46, 18.085], [10.222, 9.897, 13.996], [0.37, 7.575, 12.766], [4.95, 10.36, 13.92], [6.624, 0.643, 17.888], [10.008, 3.947, 18.014], [4.063, 6.068, 15.843], [7.585, 8.384, 17.386], [8.24, 2.029, 15.478], [8.242, 9.091, 13.865], [9.996, 1.178, 15.545], [2.141, 3.692, 16.903], [8.247, 8.838, 19.822]]}, "structure_after_r2SCAN": {"cell_angstrom": [10.5, 10.5, 29.0], "elements": "Si O Si O O O O O O Si O O O O Si Si O Si O Si O O O O Si O Si Si O O Si O O Si Si Si O O O Si O Si O O O Si Si Si Si O O O O O O O O O O O Si Si O O Si O O Si O O O O O O O Hf Hf O O Hf O O O Hf O O Hf O Hf O O Hf O Hf O O Hf Hf O O Hf O O Hf O O O O Hf Hf Hf O O O O O Hf O Hf O O O O O O O O Hf Hf O O O Hf Hf Hf O O O O O O Hf Hf O O O Mg O U O O Mg Mg O U O O O U O O O O O Mg U O O", "tags": "000101000011010100011110011110011111011001010010000110010001110111100011112121111121212121212111112212112121222211122122222112111221221212221222111111111111111111111111", "positions_angstrom": [[9.522, 5.212, 6.376], [1.116, 10.161, 7.587], [8.882, 2.516, 6.37], [2.788, 9.786, 12.127], [2.77, 6.05, 5.544], [8.302, 2.91, 12.406], [8.828, 3.955, 5.593], [6.67, 3.954, 8.942], [2.35, 8.626, 5.662], [1.227, 9.735, 5.997], [4.067, 8.388, 14.345], [9.372, 5.382, 12.447], [7.623, 1.512, 6.103], [4.494, 8.254, 10.078], [9.323, 7.994, 6.316], [3.378, 4.429, 9.111], [2.025, 3.406, 5.282], [4.542, 7.228, 8.827], [2.175, 1.933, 7.332], [3.122, 0.413, 11.006], [6.192, 2.374, 10.89], [0.772, 1.83, 9.495], [2.543, 1.88, 11.403], [5.944, 7.46, 8.008], [6.15, 8.318, 6.628], [4.784, 0.207, 11.037], [9.449, 6.937, 11.92], [10.394, 7.994, 9.382], [2.786, 0.221, 9.438], [8.635, 5.38, 7.744], [1.447, 2.0, 5.875], [6.912, 9.324, 10.094], [4.724, 2.928, 15.976], [0.224, 8.334, 14.099], [9.339, 3.953, 11.697], [1.415, 2.799, 10.657], [1.71, 0.561, 5.154], [4.249, 3.1, 9.361], [5.621, 8.709, 12.379], [3.375, 7.465, 6.112], [9.518, 6.581, 5.534], [7.364, 1.737, 11.786], [7.717, 8.217, 6.208], [4.25, 5.763, 9.479], [3.365, 7.484, 7.738], [2.111, 4.739, 6.258], [6.376, 8.282, 15.992], [8.258, 4.146, 8.719], [6.875, 0.624, 7.269], [3.033, 4.495, 7.553], [9.944, 7.774, 7.822], [6.711, 0.791, 12.959], [0.301, 3.242, 11.727], [5.924, 9.937, 6.721], [8.842, 2.826, 7.968], [9.664, 9.393, 9.87], [4.935, 7.755, 5.657], [0.576, 4.932, 6.756], [10.242, 9.147, 5.628], [1.42, 7.993, 9.778], [8.276, 10.145, 9.708], [5.788, 2.69, 9.366], [5.98, 1.523, 8.261], [9.665, 6.857, 10.32], [5.517, 9.245, 10.833], [8.938, 4.186, 10.161], [8.244, 7.867, 12.332], [1.67, 0.915, 8.485], [10.326, 1.927, 5.998], [8.086, 10.448, 8.114], [2.066, 4.164, 10.036], [6.504, 9.518, 14.89], [5.743, 4.965, 13.093], [1.47, 8.036, 15.097], [1.192, 4.544, 23.584], [1.168, 10.267, 18.297], [8.197, 5.988, 22.054], [9.393, 7.715, 14.758], [4.849, 8.814, 19.339], [9.941, 7.643, 19.532], [8.213, 6.253, 19.876], [1.213, 1.013, 19.869], [6.44, 2.153, 21.578], [9.864, 2.415, 19.449], [1.186, 2.1, 23.522], [2.622, 6.459, 17.745], [2.941, 3.396, 23.161], [1.245, 8.769, 19.737], [6.442, 3.403, 23.165], [1.147, 6.209, 19.85], [4.695, 9.794, 23.581], [3.054, 2.42, 19.536], [9.939, 7.396, 21.563], [2.995, 7.602, 19.479], [8.504, 0.874, 19.833], [3.431, 6.609, 12.439], [4.591, 10.364, 18.058], [8.26, 10.247, 18.211], [6.445, 10.123, 21.768], [8.198, 9.8, 23.579], [4.997, 4.718, 17.188], [2.945, 4.867, 21.769], [2.898, 1.247, 17.824], [6.392, 7.435, 19.484], [9.942, 10.122, 21.757], [1.284, 3.529, 19.47], [2.94, 2.146, 21.573], [8.289, 3.575, 19.693], [4.695, 0.737, 22.059], [9.945, 8.649, 23.147], [1.193, 0.734, 22.046], [9.934, 2.15, 21.567], [8.787, 10.177, 16.018], [6.504, 6.986, 15.018], [6.322, 6.025, 18.023], [8.193, 2.108, 23.53], [4.695, 5.985, 22.058], [4.148, 0.293, 15.746], [2.946, 8.648, 23.151], [6.455, 7.401, 21.572], [2.949, 7.394, 21.568], [2.947, 10.119, 21.76], [4.689, 4.546, 23.589], [6.834, 3.822, 17.104], [9.972, 1.11, 17.784], [1.195, 7.352, 23.516], [4.447, 0.922, 19.793], [3.133, 7.695, 16.156], [8.181, 4.835, 18.282], [8.205, 7.357, 23.529], [6.444, 4.873, 21.775], [1.272, 0.315, 16.116], [8.193, 0.741, 22.052], [1.194, 5.98, 22.05], [1.084, 4.968, 18.132], [4.688, 2.103, 23.535], [4.142, 3.836, 18.709], [4.7, 7.353, 23.527], [8.194, 4.551, 23.586], [9.944, 4.867, 21.765], [4.608, 6.395, 19.973], [6.45, 8.65, 23.157], [9.94, 3.397, 23.157], [1.196, 9.794, 23.572], [3.912, 1.475, 13.635], [10.05, 9.03, 17.954], [6.662, 2.107, 16.26], [1.144, 2.377, 14.752], [2.877, 2.107, 15.72], [4.978, 8.451, 16.782], [8.3, 0.889, 10.751], [9.315, 7.789, 16.603], [2.17, 7.933, 11.518], [2.802, 9.081, 17.762], [5.006, 6.561, 13.52], [9.883, 6.352, 17.847], [10.266, 9.912, 13.873], [0.408, 7.595, 12.616], [4.81, 10.306, 13.691], [6.45, 0.534, 17.544], [9.922, 3.832, 17.744], [4.109, 5.955, 15.628], [7.485, 8.313, 17.165], [8.435, 2.114, 15.276], [8.174, 9.088, 13.787], [10.019, 1.068, 15.419], [2.242, 3.742, 16.721], [8.083, 8.75, 19.584]]}, "run_times": ["melt and quench of 2 cells with the learned potential PET-MAD, 64 runs (168 atoms): 2,465 to 4,937 s each on 4 vCPUs (AMD EPYC, Intel Xeon).", "r²SCAN relaxation, 128 runs (168 atoms): 427 to 2,432 s each on 16 vCPUs (AMD EPYC, Intel Xeon).", "HSE06 single point, 4 runs (168 atoms): 837 to 1,033 s each on 16 vCPUs (AMD EPYC)."]}